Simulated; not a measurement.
{"formula": "LiTa3O8", "space_group": "C2/c", "property": "point defect", "of": {"defect": "N on O's site", "site": ["O", "8f", 0.1167, 0.1969, 0.6048]}, "method": {"name": "r²SCAN supercell at one k-point, searched from several starting structures in PBEsol, corrected for its size, and set against HSE06's band edges", "program": "VASP 6.6.1, with our DFT code for the band edges and the permittivity, and pydefect 0.10.1 for the correction", "known_error": "Twenty-four acceptors' levels were 0.26 eV from measured ones on average, and mostly too deep; formation energies were 0.5 eV off for Schottky and Frenkel pairs, nearly all in halides, and a like calculation of neutral oxygen vacancies was 0.8 eV off."}, "notes": ["Only the nearest neighbours are listed, so longer bonds may be left out. In such a compound of Ta, HSE06's gap may be too wide as well as too narrow, and the levels' depths err with it. The edges' error also passes into the formation energies of charged states, and of those with a shallow or localised carrier.", "The remaining notes are on the crystal's structure and ground state.", "In a wide-gap oxide of Ti, V, Nb, Ta, Mo or W, the gap in r²SCAN is typically 0 to 15% below the measured edge of absorption, by our tests."], "caution": "Some of these results are doubtful; see the notes after them.", "structure": {"cell": {"a": 9.429, "b": 11.566, "c": 5.045, "beta": 90.94}, "sites": [["Li", "4e", 0, 0.1572, 0.25], ["Ta", "4e", 0, 0.6692, 0.25], ["Ta", "8f", 0.2406, 0.0868, 0.7463], ["O", "8f", 0.1166, 0.3219, 0.0754], ["O", "8f", 0.1167, 0.1969, 0.6048], ["O", "8f", 0.1325, 0.4365, 0.5817], ["O", "8f", 0.1461, 0.0491, 0.064]], "relaxed_in": "r²SCAN", "starting_structure": "a measured one from the Crystallography Open Database"}, "values": {"host_band_gap_eV": 4.94, "stable_charges": null, "transition_levels": [{"charges": "+3/+2", "above_valence_band_eV": 1.55, "below_conduction_band_eV": 3.39}, {"charges": "+2/+1", "above_valence_band_eV": null, "below_conduction_band_eV": null}, {"charges": "+1/-1", "above_valence_band_eV": null, "below_conduction_band_eV": null}], "formation_energy_with_fermi_level_at_valence_band_top_eV": {"+3": -2.64, "+2": -1.09, "+1": null, "0": 2.65, "-1": 4.52}, "formation_energy_with_fermi_level_in_mid_gap_eV": 2.05, "growth_for_these_energies": {"favours_the_defect": "most", "chemical_potentials_from_elements_at_0_K_eV": {"N": -1.03, "O": -3.58}, "in_equilibrium_with": ["N₂ gas at 1000 K and 1 bar", "solid LiTaO₃ from the Materials Project", "solid TaON from the Materials Project"]}, "unpaired_electrons": {"+3": 0, "+2": 1, "+1": 0, "-1": 0}, "capture_of_a_carrier": {"charge_before": 0, "captures": "electron", "zero_phonon_line_eV": 3.07, "relaxation_energy_eV": 1.26, "mean_phonon_energy_meV": 61, "huang_rhys_factor": 20.6, "classical_barrier_to_nonradiative_capture_eV": 0.65, "emission_peak_if_radiative_eV": 1.81, "emission_width_at_300_K_eV": 0.72}}, "ground_state": {"method": "r²SCAN", "program": "our DFT code", "energy_above_hull_meV_per_atom": 0, "magnetic_order": "none"}, "notes_on_the_results": {"notes": ["Charges from +3 to −1 were calculated, in a supercell of 96 atoms whose images lie 10.1 Å apart. There, at one mean-value k-point, away from Γ, VASP relaxed 17 defect structures with PBEsol, and then, with r²SCAN, the best at each charge that the defect held. A relaxation stops, often at its first step in the second functional, once it is predicted to gain under 4 meV more in the first or 8 meV in the second, and that gain is counted. One that runs out of steps may have up to 50 meV left. The size correction (after Kumagai and Oba) uses a static permittivity of 24 to 30 by axis. Of three sites it is on the one that is lowest at a charge of −1, by 0.19 and 0.22 eV in PBEsol. Its other charges were started only there, and on another site its levels may differ. Of the four sites that O has, only three were calculated.", "Aligned by the mean electrostatic potential, HSE06's valence-band top lies 0.70 eV below r²SCAN's, and its conduction-band bottom 0.33 eV above r²SCAN's, whose gap is 3.91 eV with the supercell's settings. These values leave out spin–orbit coupling, which narrows the ground state's gap by 0.03 eV. Unless it is said below, a deep level stays put while those edges move, so its depth changes by that edge's shift.", "At a charge of −1, it has 2 Ta at 1.86 to 1.92 Å and 1 Li at 2.09 Å, where O had 2 Ta at 1.86 to 2.04 Å and 1 Li at 2.14 Å. At a charge of +2, with one unpaired electron and 61% of the atoms' spin on one N, it has 1 O at 1.34 Å, where O had 2 Ta at 1.86 to 2.04 Å and 1 Li at 2.14 Å (of which 1 Li is now 2.75 Å away and 2 Ta are now 2.11 to 2.40 Å away), and lies 0.8 Å off the site, and one O atom has moved 0.9 Å towards the defect's site. At a charge of +3, it has 1 O at 1.24 Å, where O had 2 Ta at 1.86 to 2.04 Å and 1 Li at 2.14 Å (of which 1 Li is now 2.93 Å away and 2 Ta are now 2.24 to 2.45 Å away), and lies 0.8 Å off the site, and one O atom has moved 1.0 Å towards the defect's site.", "At a charge of +1 it or the atoms near it can rearrange, but the best such structure that was found misses being stable by 0.27 eV where it comes nearest: it has 1 O at 1.48 Å, 2 Ta at 2.03 Å and 1 Li at 2.28 Å, where O had 2 Ta at 1.86 to 2.04 Å and 1 Li at 2.14 Å, and lies 0.7 Å off the site.", "At a charge of 0 the defect can capture an electron from the conduction-band bottom, which frees 3.07 eV. The atoms then move, by 3.2 amu^½ Å in mass-weighted distance, and give 1.26 eV to phonons, so the emission peaks at 1.81 eV. Of that relaxation, 0.33 eV is the correction for the cell's size, mostly for the ions' polarisation beyond it. The motion and its forces are only those within the cell. By the forces that set off that motion, the phonons' mean energy is 61 meV, and so the Huang–Rhys factor is 21. That makes the band 0.66 eV wide at half its height in the cold, and 0.72 eV at 300 K. The two states' parabolas cross 0.65 eV up, which is the classical barrier to capture without light. Any error in HSE06's gap passes into these energies. This capture is at the level (0/−1), 1.87 eV above the valence-band top and 3.07 eV below the conduction-band bottom. That isn't among the levels above, since the state at a charge of 0 misses being stable by 0.00 eV where it comes nearest. In that state, with one unpaired electron and 70% of the atoms' spin on one N, it has 2 Ta at 1.96 to 2.06 Å and 1 Li at 2.13 Å, where O had 2 Ta at 1.86 to 2.04 Å and 1 Li at 2.14 Å. Stiff modes rule the phonons' mean energy, so the Huang–Rhys factor is a lower bound. In our tests in GaN, this method's emission peaks were 0.15 to 0.9 eV too low.", "The closed shell at a charge of +1 came out unstable beside a stable open one, from whose structure it wasn't started. So a lower form or spin of it may have been missed, and its energy and levels aren't settled.", "These numbers aren't settled, and are only for information. The charges that came out stable are +3, +2 and −1. With the Fermi level at the valence-band top, the formation energy came out at 1.05 eV at a charge of +1. Counted from the valence-band top, the runs put the level (+2/−1) at 1.87 eV.", "N₂ and O₂ are taken as no richer than at 1000 K and 1 bar, and all else is at 0 K. With the Fermi level less than 0.88 eV above the valence-band top, or less than 0.42 eV below the conduction-band bottom, its energy is below zero, so it would form until it had pushed the Fermi level back.", "The remaining notes are on the crystal's structure and ground state.", "The crystal's relaxation moved far from the starting structure."]}, "run_times": {"this_property": ["Our DFT code, r²SCAN single point (24 atoms, 36 k-points): 11 s on 4 vCPUs (AMD EPYC).", "Our DFT code, HSE06 single point with band energies (24 atoms, 24 k-points, bands at 3 k-points): 90 s on 16 vCPUs (AMD EPYC).", "Our DFT code, r²SCAN single point with band energies (24 atoms, 90 k-points, bands at 4 k-points): 9 s on 16 vCPUs (AMD EPYC).", "Our DFT code, r²SCAN DFPT Γ-point phonons, permittivity and Born charges with their ground state (24 atoms, 36 k-points, further k-points of its own for the field's response): 46 s on 16 vCPUs (AMD EPYC).", "pydefect, finite-size charge corrections, 20 runs: 2 to 4 s each on 4 vCPUs, summing to 43 s.", "Its runs, timed or not, include those on the perfect crystal, and any on an element, but not those behind its hull of competing phases."]}}